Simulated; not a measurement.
{"formula": "SrIrSb", "space_group": "C2/m", "property": "orbital make-up of the electronic states", "method": {"name": "r²SCAN+rVV10, with Löwdin's projections of the states", "program": "our DFT code", "known_error": "In our tests on 61 crystals, our DFT code and VASP agreed within 0.05 eV on a centre and 1 point on a share nine times in ten, but another choice of orbitals often changes a share by 10 to 60% of itself, and typically moves a centre by 0.1 eV, or by 0.3 for an early metal's d and 0.7 for a metal's p."}, "notes": ["Our DFT code projects the states on free atoms' orbitals, made orthogonal by Löwdin's method, and our own script averages over energy, so counts and shares are approximate.", "A shell's centre is the mean energy of the middle 80% of its filled states, over all its element's atoms, and its marks are the means around their 10% and 90% points. Its count includes its share of the bonds, so a formally empty shell has one too.", "Energies are from the Fermi level, and states are counted down to −12 eV, or −17 for Sb 5s and Sb 5p. A shell may have gaps between its marks, so its centre is a mean and needn't be a level. Weight in a distant band can pull a mark far out, and the centre too.", "Densities of states are of both spins, and are converged to about 5%, except beside narrow peaks and in dips. Those at the Fermi level are averaged over about 0.1 eV, so beside a steep edge they take in its tail.", "The rest of the states lies in shells that aren't named, such as most elements' outer s, or in no orbital, as between the atoms. Most metals' empty p shells aren't projected on, so their neighbours' counts and shares take in part of that weight.", "The empty d shell of Sr is projected on for the shares, and not for the counts.", "The d shell of Sr is wide enough to take in part of the neighbours' states, so its weight at the Fermi level can be too high.", "These states are calculated without spin–orbit coupling, which would split Ir 5d and Sb 5p."], "values": {"filled_shells": {"Ir 5d": {"electrons_per_atom": 8.4, "centre_eV": -2.43, "lower_mark_eV": -4.6, "upper_mark_eV": -0.9}, "Sb 5s": {"electrons_per_atom": 1.7, "centre_eV": -9.84, "lower_mark_eV": -10.8, "upper_mark_eV": -4.8}, "Sb 5p": {"electrons_per_atom": 3.8, "centre_eV": -3.33, "lower_mark_eV": -5.5, "upper_mark_eV": -0.8}}, "states_at_the_fermi_level_per_eV_per_atom": 0.29, "mean_states_per_eV_per_atom_in_ranges_from_the_fermi_level": {"−1.5 to 0 eV": 0.76, "−0.3 to 0 eV": 0.28, "0 to 0.3 eV": 0.36, "0 to 1.5 eV": 0.42}, "shares_at_the_fermi_level_percent": {"Ir 5d": 43, "Sb 5p": 31, "Sr 4d": 15, "Sb 5s": 2, "the rest": 9}, "states_at_the_fermi_level_per_eV_per_atom_of_its_element": {"Sr 4d": 0.13, "Ir 5d": 0.37, "Sb 5s": 0.02, "Sb 5p": 0.27}}, "structure": {"cell": {"a": 11.98, "b": 4.543, "c": 5.948, "beta": 105.14}, "sites": [["Sr", "4i", 0.1215, 0, 0.3067], ["Ir", "4i", 0.2055, 0, 0.8609], ["Sb", "4i", 0.3969, 0, 0.2176]], "relaxed_in": "r²SCAN+rVV10", "starting_structure": "a calculated one from the Alexandria database"}, "ground_state": {"method": "r²SCAN+rVV10", "program": "our DFT code", "energy_above_hull_meV_per_atom": 107, "magnetic_order": "none"}, "notes_on_the_results": {"notes": ["Within 1.5 eV of the Fermi level the density of states, per eV and atom and averaged over about 0.1 eV, is highest (1.33) at −1.35 eV. Within 1.5 eV of the Fermi level it is lowest (0.26) at −0.10 eV."]}, "run_times": {"this_property": ["Our DFT code, r²SCAN+rVV10 single point with density of states, 2 runs (6 atoms, 486 k-points, 3,072-point k-mesh for the density of states): 46 to 50 s each on 16 vCPUs (AMD EPYC).", "Of these, the runs added for the analysis of the shells (methods run: r²SCAN+rVV10) used 12 vCPU-minutes.", "Of these, the runs added for the analysis of the Fermi level (methods run: r²SCAN+rVV10) used 13 vCPU-minutes.", "A calculation may also rest on runs that weren't added for it."]}}